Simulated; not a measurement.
{"formula": "LaOF", "space_group": "R-3m", "property": "point defect", "of": {"defect": "Mg on La's site"}, "method": {"name": "r²SCAN supercell at one k-point, searched from several starting structures in PBEsol, corrected for its size, and set against HSE06's band edges", "program": "VASP 6.6.1, with our DFT code for the band edges and the permittivity, and pydefect 0.10.1 for the correction", "known_error": "Twenty-four acceptors' levels were 0.26 eV from measured ones on average, and mostly too deep, and localised holes were up to 0.8 eV too deep; formation energies were 0.5 eV off for Schottky and Frenkel pairs, nearly all in halides, and a like calculation of neutral oxygen vacancies was 0.8 eV off."}, "notes": ["Charges from +1 to −1 were calculated, in a supercell of 66 atoms whose images lie 10.7 Å apart. There, at one mean-value k-point, away from Γ, VASP relaxed eight defect structures with PBEsol, and then, with r²SCAN, the best at each charge that the defect held. A relaxation stops, often at its first step in the second functional, once it is predicted to gain under 4 meV more in the first or 8 meV in the second, and that gain is counted. One that runs out of steps may have up to 50 meV left. The size correction (after Kumagai and Oba) uses a static permittivity of 12.7 to 14.7 by axis.", "The remaining notes are on the crystal's structure and ground state.", "The gap in r²SCAN is typically 20 to 30% too narrow, by our tests."], "caution": "Some of these results are doubtful; see the notes after them.", "structure": {"cell": {"a": 4.049, "c": 20.224}, "sites": [["La", "6c", 0, 0, 0.2419], ["O", "6c", 0, 0, 0.1228], ["F", "6c", 0, 0, 0.3706]], "relaxed_in": "r²SCAN", "starting_structure": "a calculated one from the Materials Project"}, "values": {"host_band_gap_eV": 5.85, "stable_charges": [0, -1], "further_charges_may_be_stable": true, "transition_levels": [{"charges": "0/-1", "above_valence_band_eV": 1.25, "below_conduction_band_eV": 4.6, "kind": "hole localised at the defect"}], "formation_energy_with_fermi_level_at_valence_band_top_eV": {"0": 2.79, "-1": 4.04}, "formation_energy_with_fermi_level_in_mid_gap_eV": 1.11, "growth_for_these_energies": {"favours_the_defect": "most", "chemical_potentials_from_elements_at_0_K_eV": {"Mg": -4.85, "La": -8.04}, "in_equilibrium_with": ["O₂ gas at 1000 K and 1 bar", "solid MgF₂ from the Materials Project", "solid MgO from the Materials Project"]}, "unpaired_electrons": {"0": 1, "-1": 0}, "capture_of_a_carrier": {"charge_before": 0, "captures": "electron", "zero_phonon_line_eV": 4.6, "relaxation_energy_eV": 1.59, "mean_phonon_energy_meV": 43, "huang_rhys_factor": 37.1, "classical_barrier_to_nonradiative_capture_eV": 1.42, "emission_peak_if_radiative_eV": 3.01, "emission_width_at_300_K_eV": 0.75}}, "ground_state": {"method": "r²SCAN", "program": "our DFT code", "energy_above_hull_meV_per_atom": 0, "magnetic_order": "none"}, "notes_on_the_results": {"notes": ["Aligned by the mean electrostatic potential, HSE06's valence-band top lies 0.66 eV below r²SCAN's, and its conduction-band bottom 0.50 eV above r²SCAN's, whose gap is 4.69 eV with the supercell's settings. Unless it is said below, a deep level stays put while those edges move, so its depth changes by that edge's shift.", "At the level (0/−1) the hole is localised on a single O (one with 3 La and 1 Mg neighbours). Its energy is taken from the orbital that it empties, in the distorted cell with that orbital filled, since r²SCAN would spread it out, and moves with the valence-band top from r²SCAN to HSE06. It isn't known whether the defect can turn positive, since no starting structure put a second hole into the first one's distortion.", "At a charge of −1, it has 4 O at 2.03 to 2.12 Å, where La had 4 O at 2.42 Å and 4 F at 2.59 Å (of which 4 F are now 3.08 to 3.35 Å away), and lies 0.6 Å off the site. At a charge of 0 the defect has the localised hole. 70% of its orbital is on one O, with 18% on another O nearby. The first O's bond to Mg, of 2.12 Å, shortens by 0.06 Å, and its 3 bonds to La, of 2.43 to 2.47 Å, lengthen by between 0.16 and 0.28 Å. The O moves 0.27 Å relative to those neighbours.", "At a charge of 0 the defect can capture an electron from the conduction-band bottom, which frees 4.60 eV. The atoms then move, by 3.4 amu^½ Å in mass-weighted distance, and give 1.59 eV to phonons, so the emission peaks at 3.01 eV. Of that relaxation, 0.43 eV is the correction for the cell's size, mostly for the ions' polarisation beyond it. The motion and its forces are only those within the cell. By the forces that set off that motion, the phonons' mean energy is 43 meV, and so the Huang–Rhys factor is 37. That makes the band 0.62 eV wide at half its height in the cold, and 0.75 eV at 300 K. The two states' parabolas cross 1.4 eV up, which is the classical barrier to capture without light. Any error in HSE06's gap passes into these energies. Stiff modes rule the phonons' mean energy, so the Huang–Rhys factor is a lower bound. In our tests in GaN, this method's emission peaks were 0.15 to 0.9 eV too low.", "Much of the conduction-band bottom lies on La, whose 4f levels r²SCAN misplaces, so the defect's levels are less sure than usual.", "By this method a hole also traps itself in the perfect crystal, by 0.61 eV, so no more than the rest of its depth binds it to the defect.", "F₂ and O₂ are taken as no richer than at 1000 K and 1 bar, and all else is at 0 K. With the Fermi level less than 1.81 eV below the conduction-band bottom its energy is below zero, so it would form until it had pushed the Fermi level back.", "Only the nearest neighbours are listed, so longer bonds may be left out. HSE06 often makes so wide a gap too narrow, by a few tenths of an eV or, in the widest, by over 2 eV, so levels may lie further from one edge or both than is given, and one just inside the true gap may be missed. The edges' error also passes into the formation energies of charged states, and of those with a shallow or localised carrier."]}, "run_times": {"this_property": ["Our DFT code, r²SCAN single point (6 atoms, 108 k-points): 5 s on 4 vCPUs (AMD EPYC).", "Our DFT code, HSE06 single point with band energies (6 atoms, 64 k-points, bands at 1 k-point): 16 s on 16 vCPUs (AMD EPYC).", "Our DFT code, r²SCAN single point with band energies (6 atoms, 196 k-points, bands at 4 k-points): 5 s on 4 vCPUs (AMD EPYC).", "Our DFT code, r²SCAN DFPT Γ-point phonons, permittivity and Born charges with their ground state (6 atoms, 108 k-points, further k-points of its own for the field's response): 23 s on 4 vCPUs (AMD EPYC).", "pydefect, finite-size charge corrections, 13 runs: 2 to 3 s each on 4 vCPUs (AMD EPYC), summing to 30 s.", "Its runs, timed or not, include those on the perfect crystal, and any on an element, but not those behind its hull of competing phases."]}}